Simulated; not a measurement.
{"formula": "La2SnBi", "space_group": "Cmcm", "property": "Bader charges", "method": {"name": "r²SCAN+rVV10, with Bader's analysis of the density", "program": "our DFT code", "known_error": "In our tests on over 100 crystals, our DFT code's and VASP's mean charges of an element differed by 0.01 e in the median, and by about 0.3 e at most, in perchlorates, where our DFT code's match a calculation with all the electrons."}, "notes": ["Sites are numbered by element in the order of the structure's list, and are given only where an element's atoms differ by 0.05 e or more.", "A Bader charge is not an oxidation state: in a salt it's usually smaller, and in an alloy it also counts how the atoms share the space.", "Our own script averages the atoms' charges, and gives any maximum of the density on a bond between two like atoms of a non-metal or metalloid to those atoms.", "Electrons between the atoms, as in an electride, count as an atom's unless the density has a maximum there.", "The values leave out spin–orbit coupling."], "structure": {"cell": {"a": 4.77, "b": 25.308, "c": 4.542}, "sites": [["La", "4c", 0, 0.0623, 0.25], ["La", "4c", 0, 0.3175, 0.25], ["Sn", "4c", 0, 0.4571, 0.25], ["Bi", "4c", 0, 0.1884, 0.25]], "relaxed_in": "r²SCAN+rVV10", "starting_structure": "a calculated one from the Alexandria database"}, "values": {"mean_charges_e": {"La": 1.43, "Sn": -1.28, "Bi": -1.59}, "charges_of_unlike_sites_e": {"La1": 1.36, "La2": 1.51}, "mean_basin_volumes_Å3": {"La": 25.8, "Sn": 39.0, "Bi": 46.5}}, "ground_state": {"method": "r²SCAN+rVV10", "program": "our DFT code", "energy_above_hull_meV_per_atom": 26, "magnetic_order": "none"}, "run_times": {"this_property": ["Our DFT code, r²SCAN+rVV10 single point with Bader charges (8 atoms, 324 k-points): 13 s on 16 vCPUs (Intel Xeon)."]}}